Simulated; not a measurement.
{"formula": "CaIr4Ga6", "space_group": "I-42m", "property": "Bader charges", "method": {"name": "r²SCAN, with Bader's analysis of the density", "program": "our DFT code", "known_error": "In our tests on over 100 crystals, our DFT code's and VASP's mean charges of an element differed by 0.01 e in the median, and by about 0.3 e at most, in perchlorates, where our DFT code's match a calculation with all the electrons."}, "notes": ["A Bader charge is not an oxidation state: in a salt it's usually smaller, and in an alloy it also counts how the atoms share the space.", "Our own script averages the atoms' charges, and gives any maximum of the density on a bond between two like atoms of a non-metal or metalloid to those atoms.", "Electrons between the atoms, as in an electride, count as an atom's unless the density has a maximum there.", "The values leave out spin–orbit coupling."], "structure": {"cell": {"a": 6.541, "c": 9.274}, "sites": [["Ca", "2a", 0, 0, 0], ["Ir", "8i", 0.1765, 0.1765, 0.4165], ["Ga", "4c", 0, 0.5, 0], ["Ga", "8i", 0.178, 0.178, 0.7034]], "relaxed_in": "r²SCAN", "starting_structure": "a calculated one from the Alexandria database"}, "values": {"mean_charges_e": {"Ca": 1.42, "Ir": -1.18, "Ga": 0.55}, "mean_basin_volumes_Å3": {"Ca": 13.6, "Ir": 22.8, "Ga": 15.6}}, "ground_state": {"method": "r²SCAN", "program": "our DFT code", "energy_above_hull_meV_per_atom": 100, "magnetic_order": "none"}, "run_times": {"this_property": ["Our DFT code, r²SCAN single point with Bader charges (11 atoms, 432 k-points): 31 s on 4 vCPUs (AMD EPYC)."]}}